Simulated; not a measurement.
{"formula": "Cs2HgCl4", "space_group": "Pnma", "property": "the elastic constants, and the bulk, shear and Young's moduli", "method": {"name": "small strains, starting from the crystal as relaxed in r²SCAN", "program": "our DFT code", "run_in": "r²SCAN", "as_run": ["Our DFT code strained the relaxed crystal, in r²SCAN."], "by_quantity": ["bulk modulus: r²SCAN, Hill's mean"], "in_general": "The cell is strained slightly along each independent direction, its atoms are relaxed, and the elastic constants are read from the stresses, in the ground state's own method and magnetic order. The moduli are Hill's means for a dense polycrystal at 0 K. They say how a perfect crystal gives at first, and nothing of when it yields or breaks. Our DFT code, VASP or ABINIT gives the forces and stresses, and our own scripts fit the constants to them. Outside our DFT code they also relax the atoms, and they correct VASP's stress for its cutoff."}, "notes": ["Our DFT code strained the relaxed crystal, in r²SCAN."], "caution": "Some of these results are doubtful; see the notes after them.", "structure": {"cell": {"a": 9.942, "b": 7.556, "c": 13.669}, "sites": [["Cs", "4c", 0.0168, 0.25, 0.1776], ["Cs", "4c", 0.385, 0.25, 0.925], ["Hg", "4c", 0.2884, 0.25, 0.5749], ["Cl", "4c", 0.0352, 0.25, 0.9149], ["Cl", "4c", 0.1798, 0.25, 0.4063], ["Cl", "8d", 0.1745, 0.5129, 0.6512]], "relaxed_in": "r²SCAN", "starting_structure": "a calculated one from the Materials Project"}, "values": {"bulk_modulus_in_GPa": 10, "shear_modulus_in_GPa": 3, "Young's_modulus_in_GPa": 9}, "notes_on_the_results": {"notes": ["Elastic constants in GPa (atoms relaxed under strains of about 1%, x along a and y in the plane of a and b): C₁₁ = 32.0, C₁₂ = 7.5, C₁₃ = 6.5, C₂₂ = 17.6, C₂₃ = 6.0, C₃₃ = 11.1, C₄₄ = 1.1, C₅₅ = 4.4, C₆₆ = 2.2.", "A polycrystal, by Hill's mean: bulk modulus 10.2 GPa, shear modulus 3.4 GPa, Young's modulus 9.1 GPa, Poisson's ratio 0.35. The crystal is so anisotropic that the mean is only a rough guide, since Reuss's and Voigt's bounds put the shear modulus between 2.5 and 4.2 GPa."]}, "run_times": {"this_calculation": ["Our DFT code, r²SCAN relaxation in a fixed cell for the elastic constants, 7 runs (28 atoms, 24 k-points): from 26 s (5 steps) to 51 s (1 step) on 16 vCPUs, summing to 4.2 min."]}}